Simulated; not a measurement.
{"formula": "RhPdCu", "space_group": "P4/nmm", "property": "relaxed structure and formation energy", "method": {"name": "r²SCAN", "program": "dft", "known_error": "On alloys and other crystals with few anions or none in our tests, it missed measured formation enthalpies by 0.05 eV per atom and volumes by 1.5% on average. Its competing phases and elements may have used any of our builds. Put on one zero, their energies agreed within 0.13 meV per atom in nine of ten, but about one magnetic run in fifty ended in another state."}, "notes": ["A learned potential took the relaxation's first steps, and DFT finished it. No distortion of lower symmetry was looked for, except any that an order of spins or orbitals brings, so the crystal may be unstable against one.", "The hull is built from a list of measured and predicted phases of these elements, in the same method. Most of those were relaxed by a learned potential and then loosely by DFT, which in a few left the potential's cell as it was.", "In our tests the cohesive energies of 22 transition metals missed by 0.4 eV per atom on average, and a compound carries its elements' errors in proportion.", "The states at the Fermi level are averaged over about 0.1 eV.", "The formation energy is relative to fcc Rh, fcc Pd (ferromagnetic in r²SCAN, unlike the real metal; the moments lower that metal by about 10 meV per Pd atom) and fcc Cu.", "Our list of phases has no other structure of this formula, so none was compared."], "caution": "Some of these results are doubtful; see the notes after them.", "structure": {"origin_choice": 2, "cell": {"a": 2.711, "c": 10.984}, "sites": [["Rh", "2c", 0.25, 0.25, 0.0819], ["Pd", "2c", 0.25, 0.25, 0.4071], ["Cu", "2c", 0.25, 0.25, 0.7552]], "relaxed_in": "r²SCAN", "before_relaxation": {"source": "a calculated one from the Alexandria database", "space_group": "P4/nmm", "origin_choice": 2, "cell": {"a": 2.741, "c": 11.168}, "sites": [["Rh", "2c", 0.25, 0.25, 0.0816], ["Pd", "2c", 0.25, 0.25, 0.4076], ["Cu", "2c", 0.25, 0.25, 0.7551]]}}, "values": {"formation_energy_eV_per_atom": -0.005, "energy_above_hull_meV_per_atom": 77, "cohesive_energy_eV_per_atom": 4.48, "band_gap_eV": 0.0, "states_at_fermi_level_per_eV_per_atom": 1.06, "unenhanced_sommerfeld_coefficient_mJ_per_K2_per_mol_of_atoms": 2.51, "density_g_per_cm3": 11.23, "volume_Å3_per_atom": 13.45, "magnetic_order": "none", "list_of_orders": [{"order": "parallel spins (0.2 μB on Rh)", "energy_meV_per_magnetic_atom": -1.1}, {"order": "no moments", "energy_meV_per_magnetic_atom": 0}], "dimensions_of_bonding": 3, "is_polar": false, "nearest_neighbours_Å": {"Pd–Cu": 2.62, "Rh–Cu": 2.62}, "neighbours": {"Rh": "4 Cu at 2.62 Å and 8 Rh (4 at 2.63 and 4 at 2.71 Å) [cuboctahedron]", "Pd": "4 Cu at 2.62 Å and 8 Pd (4 at 2.71 and 4 at 2.80 Å) [cuboctahedron]", "Cu": "4 Pd at 2.62 Å, 4 Rh at 2.62 Å and 4 Cu at 2.71 Å [cuboctahedron]"}, "shortest_distances_of_other_pairs_Å": {"Rh–Pd": 3.57}, "lowest_mixture_of_other_formulas": [{"formula": "PdCu", "space_group": "Pm-3m", "share_of_atoms": 0.667, "formation_energy_eV_per_atom": -0.124, "structure_is_from": "the Materials Project"}, {"formula": "Rh", "share_of_atoms": 0.333}], "energy_above_that_mixture_meV_per_atom": 77}, "notes_on_the_results": {"notes": ["This is the lowest state found from eight collinear starts. The list's distances and energies, per Rh, are from rougher runs with fewer k-points, on the structure relaxed from parallel spins. With the two compared states relaxed and with the full k-points, the lowest of them loses its moments."]}, "run_times": {"relaxation_and_ground_state": ["The learned potential PET-MAD, first guess at the structure, which DFT may not use (6 atoms): 12 s on 4 vCPUs (AMD EPYC).", "r²SCAN single point, 17 runs: from 6 s (6 atoms, 400 k-points, light settings) to 27 s (6 atoms, 1,014 k-points, spin-polarised) on 4 vCPUs (AMD EPYC), summing to 4.2 min.", "r²SCAN single point (12 atoms, 200 k-points, spin-polarised, light settings): 15 s on 16 vCPUs (AMD EPYC).", "r²SCAN relaxation, 2 runs (6 atoms, 484 k-points, spin-polarised, 5 steps): 11 to 14 s each on 16 vCPUs (AMD EPYC).", "r²SCAN single point with band energies (6 atoms, 600 k-points, bands at 255 k-points): 15 s on 4 vCPUs (AMD EPYC).", "Together these used 29 vCPU-minutes."]}}